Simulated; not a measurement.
{"formula": "Pd6Zn3In", "space_group": "P2_1/m", "property": "electric field gradients and quadrupole couplings", "method": {"name": "r²SCAN", "program": "our DFT code", "known_error": "In our tests on 74 crystals, 83 quadrupole couplings of various elements lay typically 10% from the measured ones, and within 25% four times in five, though small ones can be far off."}, "notes": ["The gradients are for atoms at rest. Vzz is the tensor's principal value of largest size. A coupling is the size of eQVzz/h, for the isotope's tabulated quadrupole moment Q (Stone, IAEA, INDC(NDS)-0833, 2021). A site's number counts its element's sites in the structure's order.", "Spin–orbit coupling is left out, which can move the gradients at and beside In. In our tests it moved some heavy elements' by next to nothing, and Bi's in Bi₂Se₃ by over half."], "caution": "Some of these results are doubtful; see the notes after them.", "values": {"sites": {"Pd1": {"Vzz_1e21_V_per_m2": 3.97, "asymmetry": 0.6, "isotope": "105Pd", "quadrupole_coupling_size_MHz": 63.4, "highest_NQR_line_MHz": 17.9}, "Pd2": {"Vzz_1e21_V_per_m2": 4.0, "asymmetry": 0.95, "isotope": "105Pd", "quadrupole_coupling_size_MHz": 63.8, "highest_NQR_line_MHz": 17.0}, "Pd3": {"Vzz_1e21_V_per_m2": -3.71, "asymmetry": 0.43, "isotope": "105Pd", "quadrupole_coupling_size_MHz": 59.2, "highest_NQR_line_MHz": 17.2}, "Pd4": {"Vzz_1e21_V_per_m2": 3.77, "asymmetry": 0.56, "isotope": "105Pd", "quadrupole_coupling_size_MHz": 60.1, "highest_NQR_line_MHz": 17.1}, "Pd5": {"Vzz_1e21_V_per_m2": 5.13, "asymmetry": 0.64, "isotope": "105Pd", "quadrupole_coupling_size_MHz": 81.9, "highest_NQR_line_MHz": 23.0}, "Pd6": {"Vzz_1e21_V_per_m2": -3.77, "asymmetry": 0.15, "isotope": "105Pd", "quadrupole_coupling_size_MHz": 60.1, "highest_NQR_line_MHz": 17.9}, "Zn1": {"Vzz_1e21_V_per_m2": -1.28, "asymmetry": 0.13, "isotope": "67Zn", "quadrupole_coupling_size_MHz": 3.77, "highest_NQR_line_MHz": 1.13}, "Zn2": {"Vzz_1e21_V_per_m2": -0.97, "asymmetry": 0.6, "isotope": "67Zn", "quadrupole_coupling_size_MHz": 2.85, "highest_NQR_line_MHz": 0.807}, "Zn3": {"Vzz_1e21_V_per_m2": 1.28, "asymmetry": 0.43, "isotope": "67Zn", "quadrupole_coupling_size_MHz": 3.77, "highest_NQR_line_MHz": 1.09}, "In": {"Vzz_1e21_V_per_m2": -3.56, "asymmetry": 0.46, "Vzz_axis": "at 43° to its shortest bond (to Pd)", "isotope": "115In", "quadrupole_coupling_size_MHz": 66.4, "highest_NQR_line_MHz": 10.9}}}, "structure": {"cell": {"a": 8.125, "b": 4.11, "c": 8.939, "beta": 97.07}, "sites": [["Pd", "2e", 0.0341, 0.25, 0.3983], ["Pd", "2e", 0.2332, 0.25, 0.9828], ["Pd", "2e", 0.3424, 0.25, 0.2942], ["Pd", "2e", 0.436, 0.25, 0.5908], ["Pd", "2e", 0.6693, 0.25, 0.215], ["Pd", "2e", 0.8779, 0.25, 0.8091], ["Zn", "2e", 0.1505, 0.25, 0.6862], ["Zn", "2e", 0.747, 0.25, 0.5213], ["Zn", "2e", 0.9522, 0.25, 0.1039], ["In", "2e", 0.5606, 0.25, 0.8865]], "relaxed_in": "r²SCAN", "starting_structure": "a calculated one from the Alexandria database"}, "ground_state": {"method": "r²SCAN", "program": "our DFT code", "energy_above_hull_meV_per_atom": 24, "magnetic_order": "none"}, "notes_on_the_results": {"notes": ["At In, a coarser mesh of k-points changes the gradient by 5%.", "By Löwdin's projections, In's p orbital along the axis of Vzz holds 0.83 electrons, and the two across it 0.70 each on average. These counts move charge from anions to cations, so they compare only between sites with like neighbours, and to about 0.03 electron. In our tests an imbalance of under 0.2 electron followed the gradient poorly.", "The gradient at Pd1, Pd2, Pd3, Pd4, Pd5 and Pd6 is what is left of large parts that cancel. In our repeats of gradients over 0.3 × 10²¹ V/m² that passed our other checks, our DFT code's and VASP's sizes differed by over a quarter at 3 of 36 sites of Pd and 12 of 55 of Pt.", "At Pd1, Pd2, Pd3, Pd4, Pd5, Pd6, Zn1, Zn2 and Zn3, a coarser mesh of k-points may change the gradient by up to a quarter, or by 0.04 × 10²¹ V/m² where it is small.", "Where the asymmetry is near 1, Vzz's sign and axis say little."]}, "run_times": {"this_property": ["Our DFT code, r²SCAN single point with electric field gradients, 2 runs (20 atoms): 36 s (320 k-points) and 63 s (616 k-points) on 16 vCPUs (Intel Xeon).", "Our DFT code, r²SCAN single point (20 atoms, 320 k-points): 98 s on 16 vCPUs (Intel Xeon).", "Together these used 53 vCPU-minutes."]}}